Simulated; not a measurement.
{"formula": "CuSn", "space_group": "P6_3/mmc", "property": "shifts of the vibrations at Γ with pressure", "method": {"name": "harmonic modes at Γ, from force constants by perturbation theory in r²SCAN, in cells with 2% less and more volume, with the shape and atoms relaxed", "program": "The DFT code, with our own scripts for the modes and their slopes", "known_error": "In our only test on a metal, Sb, the slope was nearly twice the measured one, while in 14 insulators without moments, half of 62 measured slopes, all under 10 cm⁻¹ per GPa, were met within 0.4."}, "notes": ["A Grüneisen parameter is −d ln ν/d ln V, and a slope is that times the frequency over the bulk modulus, both at zero pressure and 0 K.", "In our tests, two codes' Grüneisen parameters differed by up to 0.15 for lines above 170 cm⁻¹, and mostly by up to 0.4 for those from 90 to 150, and none under 90 was compared. For a line near 90 cm⁻¹ that pressure softens fast, they were −5.9 and −4.4.", "The k-points can move a metal's low modes far: in our tests a denser mesh raised one by half in one metal, and made a large imaginary one real in another.", "The values leave out spin–orbit coupling.", "The remaining notes are on the crystal's structure and ground state.", "r²SCAN puts grey tin, the reference for Sn, about 0.1 eV per atom too far below white tin, the metal (against the real difference in Mehl et al., arXiv:2010.07168). So a metal's formation energy can be about 0.1 eV too high for each Sn atom, as our fit to measured intermetallics also finds, with a wide scatter. That changes its energy above the hull only where elemental Sn is a competing phase."], "caution": "Some of these results are doubtful; see the notes after them.", "values": {"highest_mode_slope_cm-1_per_GPa": 5.9, "highest_mode_gruneisen_parameter": 2.32, "least_gruneisen_parameter_of_modes_from_50_cm-1": 2.1, "modes": [{"frequency_cm-1": 108, "symmetry": "B1g", "allowed_in": "neither Raman nor infrared", "gruneisen_parameter": 2.7, "slope_cm-1_per_GPa": 3.2, "kinetic_energy_and_motion": "Sn 100%"}, {"frequency_cm-1": 112, "symmetry": "E2g", "allowed_in": "Raman", "gruneisen_parameter": 2.5, "slope_cm-1_per_GPa": 3.1, "kinetic_energy_and_motion": "Sn 100%"}, {"frequency_cm-1": 129, "symmetry": "E2u", "allowed_in": "neither Raman nor infrared", "gruneisen_parameter": 2.3, "slope_cm-1_per_GPa": 3.2, "kinetic_energy_and_motion": "Cu 100%"}, {"frequency_cm-1": 133, "symmetry": "A2u", "allowed_in": "infrared", "gruneisen_parameter": 2.1, "slope_cm-1_per_GPa": 3.1, "kinetic_energy_and_motion": "Cu 65%, Sn 35%"}, {"frequency_cm-1": 183, "symmetry": "E1u", "allowed_in": "infrared", "gruneisen_parameter": 2.13, "slope_cm-1_per_GPa": 4.3, "kinetic_energy_and_motion": "Cu 65%, Sn 35%"}, {"frequency_cm-1": 228, "symmetry": "B2u", "allowed_in": "neither Raman nor infrared", "gruneisen_parameter": 2.32, "slope_cm-1_per_GPa": 5.9, "kinetic_energy_and_motion": "Cu 100%"}], "bulk_modulus_GPa": 90, "percent_change_of_axes_for_1_percent_of_volume": {"a": 0.34, "c": 0.33}}, "structure": {"cell": {"a": 4.135, "c": 5.021}, "sites": [["Cu", "2a", 0, 0, 0], ["Sn", "2c", "1/3", "2/3", 0.25]], "relaxed_in": "r²SCAN", "starting_structure": "a calculated one from the Materials Project"}, "ground_state": {"method": "r²SCAN", "program": "dft", "energy_above_hull_meV_per_atom": 11, "magnetic_order": "none"}, "notes_on_the_results": {"notes": ["If it's really a metal, free electrons largely hide the infrared lines.", "A separate calculation of its harmonic spectrum, by frozen waves, found no imaginary mode at its own wavevectors."]}, "run_times": {"this_property": ["r²SCAN relaxation in a fixed cell, 7 runs (4 atoms, 3,328 k-points, 1 step): 5 to 9 s each on 16 vCPUs (AMD EPYC), summing to 48 s.", "r²SCAN DFPT Γ-point phonons with their ground state, 3 runs (4 atoms, 3,328 k-points): 3.1 to 4.1 min each on 16 vCPUs (AMD EPYC), summing to 11 min.", "Together these used 3.1 vCPU-hours."]}}